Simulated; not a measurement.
{"film": "amorphous In–Ga–Zn oxide (In:Ga:Zn = 1:2:1)", "defect": "an oxygen vacancy", "method": "Plane-wave PAW DFT in VASP 6.6.1, with the potentials In_d, Ga_d_GW, Zn, O and H, at 450 eV, in a periodic amorphous cell of about 72 metal atoms, made self-consistent at the one k-point (¼, ¼, ¼). Each run begins with a rough one in PBEsol, which in a charged cell gives a BRMIX warning, as it starts from neutral atoms. Every run is a single point at a structure that r²SCAN relaxed in our DFT code, in a cell that a learned potential had quenched. A defect's structure is a minimum from a search about one site. It needn't be the lowest there, nor its charge the stable one. The cell has one defect for about 100 O, and a uniform background cancels any charge. Its O are matched to the perfect film's by the least movement, which also names any vacant site, and a distance from the defect is from the nearest of that site and its H. The O K edge is the absorption of X-rays by one O's 1s electron, in the dipole approximation, as the mean of three polarisations. The cell is made self-consistent, without spin, with a whole 1s electron or half of one taken from that O and from the cell, in the meta-GGA r²SCAN or LAK. With that density held, the empty levels are found at four special k-points. A line's energy is its level, plus the cost in total energy of the whole hole in the same functional, plus one constant for each method, which puts crystalline ZnO's highest peak at 537.6 eV, the median of seven published spectra, which span 1.1 eV. Lines are Gaussians, 1 eV wide at half height, and there are no vibrations or excitations of a second electron. Everything is for 528 to 548 eV. The edge is where the cross-section first reaches 0.25 Mb, the mean energy is weighted by it, and a peak is a maximum that stands out by 3% of the highest. An initial-state shift is the depth of r²SCAN's 1s level with no hole, less the mean in the perfect cell. For that, the levels of the half of the atoms that lie furthest from the defect are aligned with the perfect cell's. The O is the hydroxyl's, or at a vacancy the one within 4 Å whose level the vacancy changes most, up or down. It's compared with the O at the same site of the perfect film. A film's spectrum would be the mean over all its O. In, Ga and Zn count as bonded to O within 2.65, 2.35 and 2.5 Å, and to H within 2.45, 2.2 and 2.25, and H to O within 1.3.", "film's_making": "The film is modelled by 8 cubic, periodic and stoichiometric cells of 171 atoms, with no surface and no hydrogen of their own. A learned potential cooled each from a melt, at 10 K/ps from 1,900 to 700 K, at no pressure. r²SCAN relaxed the cells to zero pressure, though a cube keeps a shear stress of about 1 GPa, and aged them: it put a vacancy (neutral, and +2) or a proton at each O, or a hydride beside each metal atom, relaxed, undid that and relaxed again, and kept any form that was over 0.04 eV lower with no O–O or metal–metal bond. A wider search can still find lower ones. A sputtered or ALD film isn't made so, and its structure may differ.", "known_errors": "At three sites in r²SCAN with a whole hole, a 3×3×3 mesh in place of the four k-points changed the cross-section by 1% on average, and moved the edge and peaks by at most 0.1 eV, though a faint peak can come or go. No larger cell was tried, and no second code has repeated a spectrum.", "lab_check": "Six measured peaks of crystalline β-Ga₂O₃, In₂O₃ and Mg(OH)₂ were compared with our nearest ones. On the scale that we had fixed beforehand, from the highest peaks of ZnO and MgO, r²SCAN's with a whole hole were 1.0 eV off on average, or 30% of the peaks' spacing, which misses our bar of 15%. That matched different peaks of MgO, so after seeing the spectra we set the scale here on ZnO alone. On it the miss is 0.5 eV (15%) with a whole hole in either functional, which is no fresh test. Half a hole does as well on the oxides, but gives no separate first peak in the hydroxide. The heights weren't checked, and we found no measured spectrum of a film like these or of a defect.", "series": "O K edges: oxygen vacancies in amorphous In–Ga–Zn oxide (In:Ga:Zn = 1:2:1)", "cell": {"name": "cell 1, site 142", "atoms_with_no_defect": "In18 Ga36 Zn18 O99", "side_Å": 12.86, "film's_density_g/cm³": 5.66}, "charge": "0", "metals_about_the_vacant_site_in_the_perfect_film": "InGa2", "atoms_within_4_Å_of_the_defect_or_described_below,_by_their_numbers_in_this_cell,_xyz_in_Å": "the vacant site: 0.00 0.00 0.00; In 8: -0.34 1.58 -0.04; Ga 33: -0.14 -1.15 -1.21; O 167: 2.24 -0.74 -0.48; O 94: -1.92 -1.48 -0.89; O 110: 1.52 1.44 1.54; Ga 36: 2.60 -0.01 1.18; O 102: -1.04 2.10 1.91; O 165: 0.36 -0.65 -2.97; In 6: 2.08 0.46 -2.20; O 122: 0.48 -2.95 -1.35; O 95: -1.44 2.12 -2.12; Zn 54: -3.19 -0.12 -1.05; In 16: 0.21 1.05 3.25; O 91: 1.37 2.39 -2.25; O 79: 1.99 -0.88 2.82; O 155: -1.07 -0.62 3.54; O 108: -3.51 1.26 0.38; O 134: -0.48 3.76 -0.26; O 106: -2.31 -2.69 1.85", "about_this_form": ["In r²SCAN this form's highest filled level lies 0.3 to 0.7 eV under the conduction edge. ", "The film doesn't go back once this defect is undone, so its changes include a lasting rearrangement."], "O": "atom 102", "is": "the most changed O within 4 Å", "neighbours_(and_how_many_O_each_metal_has)": "In at 2.05 Å (5 O), In at 2.11 Å (5 O), In at 2.14 Å (4 O)", "from_the_defect_Å": 3.02, "in_the_perfect_film": "In at 2.06 Å (5 O), In at 2.06 Å (5 O), In at 2.11 Å (5 O)", "moved_from_there_Å": 0.41, "initial-state_shift_in_r²SCAN_eV": -0.7, "of_which_the_change_from_the_perfect_film_eV": -0.56, "absorption_in_the_perfect_film": {"cross-section_in_Mb_at_every_0.5_eV_from_528_eV": {"r²SCAN, whole hole": "0.00 0.00 0.00 0.00 0.01 0.03 0.10 0.32 0.82 1.25 1.13 0.78 0.55 0.54 0.60 0.53 0.50 0.57 0.61 0.59 0.56 0.53 0.53 0.56 0.55 0.54 0.58 0.56 0.45 0.35 0.33 0.34 0.33 0.32 0.33 0.35 0.35 0.34 0.37 0.42 0.45", "r²SCAN, half a hole": "0.00 0.00 0.00 0.00 0.02 0.06 0.15 0.38 0.78 1.10 1.19 0.97 0.75 0.77 0.72 0.59 0.60 0.70 0.72 0.71 0.66 0.63 0.67 0.66 0.63 0.69 0.73 0.66 0.52 0.45 0.43 0.40 0.38 0.37 0.39 0.38 0.37 0.38 0.43 0.47 0.47", "LAK, whole hole": "0.00 0.00 0.00 0.00 0.01 0.04 0.12 0.36 0.86 1.22 1.08 0.75 0.55 0.56 0.59 0.51 0.49 0.55 0.56 0.54 0.54 0.51 0.53 0.56 0.53 0.51 0.55 0.53 0.43 0.34 0.32 0.33 0.33 0.32 0.33 0.35 0.35 0.34 0.37 0.42 0.45"}, "peaks_in_eV_(and_Mb)": {"r²SCAN, whole hole": "532.6 (1.27), 534.9 (0.60), 536.9 (0.61), 541.1 (0.58)", "r²SCAN, half a hole": "532.9 (1.19), 537.0 (0.72), 539.2 (0.68), 541.0 (0.73)", "LAK, whole hole": "532.6 (1.23), 534.9 (0.60), 536.7 (0.56), 539.5 (0.56), 541.2 (0.55)"}, "edge_eV": {"r²SCAN, whole hole": 531.39, "r²SCAN, half a hole": 531.27, "LAK, whole hole": 531.34}, "mean_energy_eV": {"r²SCAN, whole hole": 538.3, "r²SCAN, half a hole": 538.36, "LAK, whole hole": 538.27}}, "absorption_with_the_defect": {"cross-section_in_Mb_at_every_0.5_eV_from_528_eV": {"r²SCAN, whole hole": "0.00 0.00 0.00 0.01 0.03 0.10 0.30 0.72 1.09 0.90 0.58 0.50 0.56 0.52 0.42 0.41 0.43 0.45 0.47 0.59 0.69 0.66 0.65 0.70 0.70 0.68 0.64 0.53 0.43 0.42 0.41 0.37 0.34 0.34 0.34 0.33 0.32 0.35 0.39 0.45 0.50", "r²SCAN, half a hole": "0.00 0.00 0.01 0.03 0.07 0.17 0.39 0.77 1.05 0.97 0.77 0.74 0.71 0.57 0.50 0.48 0.47 0.46 0.55 0.69 0.73 0.73 0.77 0.80 0.81 0.85 0.79 0.64 0.57 0.54 0.48 0.42 0.40 0.39 0.37 0.35 0.36 0.40 0.45 0.52 0.54", "LAK, whole hole": "0.00 0.00 0.00 0.01 0.04 0.12 0.33 0.78 1.08 0.84 0.56 0.51 0.55 0.49 0.40 0.40 0.41 0.42 0.45 0.57 0.69 0.66 0.63 0.66 0.66 0.65 0.63 0.53 0.43 0.40 0.39 0.35 0.32 0.33 0.34 0.33 0.33 0.35 0.39 0.45 0.49"}, "peaks_in_eV_(and_Mb)": {"r²SCAN, whole hole": "532.1 (1.09), 534.1 (0.56), 538.0 (0.69), 539.7 (0.71)", "r²SCAN, half a hole": "532.1 (1.07), 540.5 (0.85)", "LAK, whole hole": "532.0 (1.08), 534.0 (0.55), 538.1 (0.69), 539.8 (0.67)"}, "edge_eV": {"r²SCAN, whole hole": 530.92, "r²SCAN, half a hole": 530.73, "LAK, whole hole": 530.85}, "mean_energy_eV": {"r²SCAN, whole hole": 538.47, "r²SCAN, half a hole": 538.46, "LAK, whole hole": 538.44}}, "change_from_the_perfect_film_eV": {"edge": {"r²SCAN, whole hole": -0.47, "r²SCAN, half a hole": -0.54, "LAK, whole hole": -0.48}, "mean energy": {"r²SCAN, whole hole": 0.18, "r²SCAN, half a hole": 0.1, "LAK, whole hole": 0.17}}, "run_times": ["r²SCAN ground state, with core levels and field gradients, in VASP, 2 runs (170 to 171 atoms): 574 to 694 s each on 16 vCPUs (AMD EPYC, Intel Xeon).", "r²SCAN single point with a core hole, and its absorption at that density, in VASP, 2 runs (170 to 171 atoms): 1,818 to 3,236 s each on 16 vCPUs (AMD EPYC, Intel Xeon).", "r²SCAN single point with half a core hole, and its absorption at that density, in VASP, 2 runs (170 to 171 atoms): 3,314 to 3,343 s each on 16 vCPUs (AMD EPYC).", "LAK single point with a core hole, and its absorption at that density, in VASP, 2 runs (170 to 171 atoms): 2,341 to 2,480 s each on 16 vCPUs (AMD EPYC, Intel Xeon).", "LAK ground state, with core levels and field gradients, in VASP, 2 runs (170 to 171 atoms): 845 to 985 s each on 16 vCPUs (AMD EPYC)."]}